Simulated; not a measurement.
{"formula": "ZrRu3Al2", "space_group": "P4/mmm", "property": "orbital make-up of the electronic states", "method": {"name": "r²SCAN, with Löwdin's projections of the states", "program": "our DFT code", "known_error": "In our tests on 61 crystals, our DFT code and VASP agreed within 0.05 eV on a centre and 1 point on a share nine times in ten, but another choice of orbitals often changes a share by 10 to 60% of itself, and typically moves a centre by 0.1 eV, or by 0.3 for an early metal's d and 0.7 for a metal's p."}, "notes": ["Our DFT code projects the states on free atoms' orbitals, made orthogonal by Löwdin's method, and our own script averages over energy, so counts and shares are approximate.", "A shell's centre is the mean energy of the middle 80% of its filled states, over all its element's atoms, and its marks are the means around their 10% and 90% points. Its count includes its share of the bonds, so a formally empty shell has one too.", "Energies are from the Fermi level, and states are counted down to −12 eV, or −17 for Zr 4d and Al 3p. A shell may have gaps between its marks, so its centre is a mean and needn't be a level. Weight in a distant band can pull a mark far out, and the centre too.", "Densities of states are of both spins, and are converged to about 5%, except beside narrow peaks and in dips. Those at the Fermi level are averaged over about 0.1 eV, so beside a steep edge they take in its tail.", "The rest of the states lies in shells that aren't named, such as most elements' outer s, or in no orbital, as between the atoms. Most metals' empty p shells aren't projected on, so their neighbours' counts and shares take in part of that weight."], "values": {"filled_shells": {"Zr 4d": {"electrons_per_atom": 2.9, "centre_eV": -2.61, "lower_mark_eV": -4.3, "upper_mark_eV": -0.9}, "Ru 4d": {"electrons_per_atom": 7.5, "centre_eV": -2.1, "lower_mark_eV": -4.3, "upper_mark_eV": -0.5}, "Al 3p": {"electrons_per_atom": 2.0, "centre_eV": -3.49, "lower_mark_eV": -6.6, "upper_mark_eV": -0.8}}, "states_at_the_fermi_level_per_eV_per_atom": 0.61, "mean_states_per_eV_per_atom_in_ranges_from_the_fermi_level": {"−1.5 to 0 eV": 1.17, "−0.3 to 0 eV": 0.84, "0 to 0.3 eV": 0.42, "0 to 1.5 eV": 0.25}, "shares_at_the_fermi_level_percent": {"Ru 4d": 70, "Al 3p": 13, "Zr 4d": 6, "the rest": 11}, "states_at_the_fermi_level_per_eV_per_atom_of_its_element": {"Zr 4d": 0.23, "Ru 4d": 0.85, "Al 3p": 0.24}}, "structure": {"cell": {"a": 3.112, "c": 9.08}, "sites": [["Zr", "1a", 0, 0, 0], ["Ru", "1d", 0.5, 0.5, 0.5], ["Ru", "2h", 0.5, 0.5, 0.1806], ["Al", "2g", 0, 0, 0.343]], "relaxed_in": "r²SCAN", "starting_structure": "a calculated one from the Alexandria database"}, "ground_state": {"method": "r²SCAN", "program": "our DFT code", "energy_above_hull_meV_per_atom": 45, "magnetic_order": "none"}, "notes_on_the_results": {"notes": ["Within 1.5 eV of the Fermi level the density of states, per eV and atom and averaged over about 0.1 eV, is highest (1.47) at −1.20 eV. Within 1.5 eV of the Fermi level it is lowest (0.12) at +1.05 eV."]}, "run_times": {"this_property": ["Our DFT code, r²SCAN single point with density of states (6 atoms, 484 k-points, 3,528-point k-mesh for the density of states): 17 s on 4 vCPUs (AMD EPYC)."]}}